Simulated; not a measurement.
{"formula": "Nb2V4W5", "space_group": "P-1", "property": "optical response and colour of a metal", "method": {"name": "r²SCAN", "program": "dft", "known_error": "In our tests on 21 metals, its reflectance near 633 nm missed the measured one by 4 percentage points in the median, but by 19 to 28 in copper, TiN and AuAl₂, and in an earlier test by 38 in VN."}, "notes": ["The spectrum is that of independent particles, without local fields or spin–orbit coupling. The free electrons' damping isn't calculated, but taken as 0.1 eV. The transitions between bands are smeared by 0.1 eV, and their lifetimes, which would smooth peaks and dips, are left out.", "A reflectance is a flat surface's at normal incidence, and the colour is that of its mirror reflection in daylight. They and ε are means over polarisations. The film is free-standing and has that mean ε, and the sunlight is AM1.5G. The sphere is far smaller than the wavelength, and a value for a range is a mean over photon energy.", "The lowest plasmon is taken as the first energy at which ε₁ rises through zero with an ε₂ under 2, or under 5 if that zero is sharp. The strongest peak of energy loss can lie far higher. Over 8 eV ε₁ often grazes zero, so the plasmon can be many eV wide, and another zero could have counted. Its energy hasn't been tested against measurement."], "values": {"unscreened_plasma_energy_of_free_electrons_eV": 5.48, "least_unscreened_plasma_energy_over_polarisations_eV": 5.08, "polarisation_of_plasmon_and_onset": "in the direction in which the crystal conducts best", "lowest_plasmon_eV": 10.74, "interband_onset_eV": null, "reflectance_percent": {"450 nm": 55, "550 nm": 57, "633 nm": 59, "650 nm": 59}, "permittivity_at_633_nm": {"ε1": -2.1, "ε2": 25}, "interband_ε2": {"0.5 eV": 107, "0.75 eV": 54, "1 eV": 35, "1.25 eV": 29, "1.5 eV": 28, "2 eV": 25, "3 eV": 19, "5 eV": 19}, "plasmonic_quality_−ε1/ε2_at_633_nm": 0.08, "colour_CIELAB": {"L*": 80, "a*": 0, "b*": 2, "C*": 2}, "sunlight_absorbed_by_an_opaque_piece_percent": 35, "daylight_through_a_10_nm_film_percent": 18, "width_of_hyperbolic_range_eV": 0.0, "absorption_of_a_small_sphere_in_water_um2_per_um3": {"400 to 700 nm": 12, "700 to 1350 nm": 4.2}, "mean_interband_ε2_from_800_to_2500_nm": 44}, "structure": {"cell": {"a": 2.743, "b": 6.688, "c": 9.317, "alpha": 91.95, "beta": 95.37, "gamma": 97.67}, "sites": [["Nb", "2i", 0.0877, 0.8062, 0.455], ["V", "2i", 0.187, 0.6348, 0.9115], ["V", "2i", 0.2732, 0.4523, 0.3532], ["W", "1a", 0, 0, 0], ["W", "2i", 0.3715, 0.2824, 0.824], ["W", "2i", 0.4528, 0.0963, 0.2664]], "relaxed_in": "r²SCAN", "starting_structure": "a calculated one from the Alexandria database"}, "ground_state": {"method": "r²SCAN", "program": "dft", "energy_above_hull_meV_per_atom": 57, "magnetic_order": "none"}, "notes_on_the_results": {"notes": ["The free electrons' plasma energy is 5.48 eV (5.9 at 12° from a, 5.5 at 20° from b and 5.1 perpendicular to the ab plane). The plasmon is given for light polarised in the direction in which the crystal conducts best. That polarisation's ε₁ first rises through zero at 2.27 eV, but with an ε₂ of 23 that is too damped to count as a plasmon. The lowest zero that is sharp, or has little loss, is the plasmon at 10.74 eV.", "For light polarised in the direction in which the crystal conducts best, the ε₂ of the transitions between bands is already over 1 at 0.3 eV, the lowest energy that is looked at, so no onset is given. A clear window, in which it stays under 1 just above the plasmon, is looked for only where the plasmon lies under 5 eV.", "The absorption of a small sphere of it in water has no strong, clear peak between 0.5 and 5 eV, but rises to 26 μm² per μm³ by 5 eV. The sphere's plasmon needs ε₁ near −3.5 and a small ε₂.", "From 2.27 eV to 3.15 eV, ε₁ is negative for one polarisation and positive for another, and that is the widest of several such stretches. But to count as hyperbolic it has to be larger in size than ε₂ in both, and no such range is 0.05 eV wide. Within that stretch it comes nearest at 3.00 eV, where ε is −0.70 + 19i at 42° from a and 0.96 + 20i at 38° from c."]}, "run_times": {"this_property": ["r²SCAN single point with independent-particle optics (11 atoms, 390 k-points, 195-point k-mesh for the optics, 184 bands, k·p interpolation between the k-points): 85 s on 16 vCPUs (AMD EPYC)."]}}